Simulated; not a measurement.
{"material": "Li(110) on HfN(001) (rock salt structure)", "family": "metal films on conducting carbides and nitrides", "design": {"metal": "Li(110)", "substrate": "HfN(001)"}, "interface": "Li(110) on HfN(001) (rock salt structure)", "metal_structure": "bcc", "model": "A clean film on a clean face, at 0 K. It is strained to a common cell with at least six of its atoms to a layer, and never to a smaller one or a multiple of that, even where the two lattices match, so it usually meets the face at many different sites. The work of adhesion is the work to part them, or twice the metal's surface energy if that is less. The contact angle follows from it by the Young–Dupré equation.", "method": "r²SCAN+rVV10 with PAW at 450 eV, in the DFT code. The learned potential PET-MAD searched for the face's reconstruction and the film's placing, and DFT relaxed the lowest that it found, with the ceramic's lower half held and the film's outer layers rigid. There is no dipole correction. Each material's crystal and surface energy, and an insulator's band edges, were calculated once beforehand, and aren't among this design's timed runs.", "check_against_measurements": {"summary": "The work of adhesion was compared with published wetting, mostly read at second hand (Samsonov 1980, Xiao 1996, Nicholas 1998, Frage 2002, and others). Nearly all is of liquid drops, whose works were divided by 0.78, the median ratio of the liquids' measured tensions to the calculated surface energies. Only six pairs on these crystals were scored, too few for a verdict. Changes between Ag, Cu, Co and Ni on TiN were 0.89 J/m² off, against 1.68 for predicting none. The one change of substrate was 2.7 J/m² off, against a single doubtful angle for Co on ZrN, so the least change is supported only for a change of metal. On TiN and TiC, Ag, Cu, Co and Sn came out 0.5 to 1.2 J/m² too high. Pairs that reacted in the laboratory or were disputed were left out, though some are allowed here, such as Co on TiC. The angle was not scored, and the height is unchecked. Those six are all on the rock salt structure. Two that were found later, Cu on Mo₂C and Ag on Ti₂SnC, were missed by 0.1 and 0.2 J/m². The second was calculated to wet fully, so its value is just twice silver's surface energy. The other structures are unchecked, as are films of Sb, Bi and compounds.", "properties": {"work of adhesion": {"bar": "missed, with an error in a change of 1.30 J/m² where at most 0.45 was allowed, on 4 independent changes where 8 were needed", "least_change_taken_as_resolved": "1.5 J/m²"}}}, "caution": "Some of these results are doubtful; see the notes after them.", "work_of_adhesion_J_per_m2": 1.1, "work_to_part_J_per_m2": 1.76, "work_to_part_before_sides_relax_J_per_m2": 2.19, "work_to_part_by_PET_MAD_J_per_m2": 1.17, "contact_angle_degrees": 0, "metal_surface_energy_J_per_m2": 0.55, "ceramic_surface_energy_mean_of_both_faces_J_per_m2": 2.04, "first_layer_above_highest_ceramic_atom_angstrom": 2.18, "first_layer_to_nearest_ceramic_atom": {"Li–N": {"least_angstrom": 2.02, "mean_angstrom": 2.36}, "Li–Hf": {"least_angstrom": 2.92, "mean_angstrom": 3.02}}, "area_angstrom2": 101.9, "film_principal_strains": [0.0091, -0.0137], "angle_as_laid_between_film_shortest_in_plane_bond_and_face_shortest_repeat_degrees": 26.6, "k_mesh": [3, 2, 1], "structure_relaxed_by_PET_MAD": {"cell_angstrom": [[-6.385, 6.385, 0.0], [-9.578, -6.385, 0.0], [0.0, 0.0, 27.398]], "elements": ["N", "N", "N", "N", "N", "N", "N", "N", "N", "N", "Hf", "Hf", "Hf", "Hf", "Hf", "Hf", "Hf", "Hf", "Hf", "Hf", "N", "N", "N", "N", "N", "N", "N", "N", "N", "N", "Hf", "Hf", "Hf", "Hf", "Hf", "Hf", "Hf", "Hf", "Hf", "Hf", "N", "N", "N", "N", "N", "N", "N", "N", "N", "N", "Hf", "Hf", "Hf", "Hf", "Hf", "Hf", "Hf", "Hf", "Hf", "Hf", "N", "N", "N", "N", "N", "N", "N", "N", "N", "N", "Hf", "Hf", "Hf", "Hf", "Hf", "Hf", "Hf", "Hf", "Hf", "Hf", "Li", "Li", "Li", "Li", "Li", "Li", "Li", "Li", "Li", "Li", "Li", "Li", "Li", "Li", "Li", "Li", "Li", "Li", "Li", "Li", "Li", "Li", "Li", "Li", "Li", "Li", "Li", "Li", "Li", "Li", "Li", "Li", "Li", "Li", "Li", "Li", "Li", "Li", "Li", "Li", "Li", "Li", "Li", "Li", "Li", "Li", "Li", "Li"], "positions_angstrom": [[-11.174, 1.596, 5.5], [-7.982, -1.597, 5.5], [-7.982, 1.596, 5.5], [-7.982, 4.788, 5.5], [-4.789, -1.597, 5.5], [-4.789, 1.596, 5.5], [-4.789, 4.788, 5.5], [-1.596, 1.596, 5.5], [-11.174, -1.597, 5.5], [-7.982, -4.789, 5.5], [-12.77, -0.0, 5.663], [-9.578, -3.193, 5.663], [-9.578, -0.0, 5.663], [-9.578, 3.192, 5.663], [-6.385, -3.193, 5.663], [-6.385, -0.0, 5.663], [-6.385, 3.192, 5.663], [-3.192, -0.0, 5.663], [-3.192, 3.192, 5.663], [-6.385, 6.385, 5.663], [-12.77, -0.0, 7.816], [-9.578, -3.193, 7.816], [-9.578, 0.0, 7.816], [-9.578, 3.193, 7.816], [-6.385, -3.193, 7.816], [-6.385, -0.0, 7.816], [-6.385, 3.193, 7.816], [-3.193, -0.0, 7.816], [-3.193, 3.193, 7.816], [0.0, 0.0, 7.816], [-11.174, 1.596, 7.816], [-7.982, -1.596, 7.816], [-7.982, 1.596, 7.816], [-7.982, 4.789, 7.816], [-4.789, -1.596, 7.816], [-4.789, 1.596, 7.816], [-4.789, 4.789, 7.816], [-1.596, 1.596, 7.816], [-11.174, -1.596, 7.816], [-7.982, -4.789, 7.816], [-11.17, 1.599, 10.131], [-7.98, -1.595, 10.125], [-7.98, 1.599, 10.138], [-7.981, 4.793, 10.136], [-4.786, -1.592, 10.135], [-4.788, 1.599, 10.15], [-4.788, 4.791, 10.123], [-1.596, 1.599, 10.15], [-11.173, -1.596, 10.133], [-7.98, -4.787, 10.126], [-12.768, 0.001, 10.072], [-9.584, -3.194, 10.074], [-9.576, 0.003, 10.074], [-9.577, 3.197, 10.077], [-6.384, -3.189, 10.074], [-6.382, 0.005, 10.079], [-6.384, 3.191, 10.077], [-3.195, 0.01, 10.082], [-3.193, 3.186, 10.079], [-0.008, 0.007, 10.075], [-12.763, 0.005, 12.343], [-9.57, -3.187, 12.339], [-9.574, 0.002, 12.342], [-9.576, 3.196, 12.345], [-6.384, -3.193, 12.356], [-6.389, -0.006, 12.353], [-6.39, 3.203, 12.339], [-3.193, -0.002, 12.34], [-3.192, 3.204, 12.335], [-6.376, 6.387, 12.345], [-11.17, 1.598, 12.318], [-7.985, -1.596, 12.307], [-7.979, 1.601, 12.329], [-7.981, 4.8, 12.323], [-4.794, -1.599, 12.322], [-4.792, 1.597, 12.374], [-4.789, 4.794, 12.295], [-1.596, 1.604, 12.378], [-11.168, -1.595, 12.32], [-7.98, -4.786, 12.3], [-3.195, -0.092, 14.379], [-4.854, 1.568, 15.7], [-6.468, -0.11, 14.427], [-6.402, -3.208, 14.445], [-6.429, 3.275, 14.389], [-9.578, 0.011, 14.402], [-9.512, -3.138, 14.407], [-11.251, -4.735, 15.692], [-9.606, 3.179, 14.416], [-12.741, 0.01, 14.422], [-12.822, -3.06, 14.383], [-15.84, -0.003, 14.444], [-1.27, -1.217, 16.609], [-3.192, 1.061, 17.55], [-4.232, -1.667, 16.523], [-6.468, -3.306, 17.098], [-5.06, 3.818, 17.022], [-6.33, 0.055, 17.302], [-8.528, -1.371, 16.54], [-9.248, -4.244, 17.194], [-8.017, 2.09, 16.476], [-10.829, 1.177, 16.611], [-11.486, -1.933, 16.647], [-13.81, 0.117, 16.933], [-2.802, -1.077, 19.442], [-4.931, 1.051, 19.442], [-6.261, -1.609, 19.442], [-7.591, -4.27, 19.442], [-7.059, 3.18, 19.442], [-8.39, 0.519, 19.442], [-9.72, -2.141, 19.442], [-11.05, -4.802, 19.442], [-10.518, 2.648, 19.442], [-11.848, -0.013, 19.442], [-13.178, -2.673, 19.442], [-15.307, -0.545, 19.442], [-1.073, -0.811, 21.898], [-3.202, 1.317, 21.898], [-4.532, -1.343, 21.898], [-5.862, -4.004, 21.898], [-5.33, 3.446, 21.898], [-6.66, 0.785, 21.898], [-7.99, -1.875, 21.898], [-9.321, -4.536, 21.898], [-8.789, 2.914, 21.898], [-10.119, 0.253, 21.898], [-11.449, -2.407, 21.898], [-13.578, -0.279, 21.898]]}, "structure_relaxed_by_DFT": {"cell_angstrom": [[-6.385, 6.385, 0.0], [-9.578, -6.385, 0.0], [0.0, 0.0, 27.398]], "elements": ["N", "N", "N", "N", "N", "N", "N", "N", "N", "N", "Hf", "Hf", "Hf", "Hf", "Hf", "Hf", "Hf", "Hf", "Hf", "Hf", "N", "N", "N", "N", "N", "N", "N", "N", "N", "N", "Hf", "Hf", "Hf", "Hf", "Hf", "Hf", "Hf", "Hf", "Hf", "Hf", "N", "N", "N", "N", "N", "N", "N", "N", "N", "N", "Hf", "Hf", "Hf", "Hf", "Hf", "Hf", "Hf", "Hf", "Hf", "Hf", "N", "N", "N", "N", "N", "N", "N", "N", "N", "N", "Hf", "Hf", "Hf", "Hf", "Hf", "Hf", "Hf", "Hf", "Hf", "Hf", "Li", "Li", "Li", "Li", "Li", "Li", "Li", "Li", "Li", "Li", "Li", "Li", "Li", "Li", "Li", "Li", "Li", "Li", "Li", "Li", "Li", "Li", "Li", "Li", "Li", "Li", "Li", "Li", "Li", "Li", "Li", "Li", "Li", "Li", "Li", "Li", "Li", "Li", "Li", "Li", "Li", "Li", "Li", "Li", "Li", "Li", "Li", "Li"], "positions_angstrom": [[-11.174, 1.596, 5.5], [-7.982, -1.597, 5.5], [-7.982, 1.596, 5.5], [-7.982, 4.788, 5.5], [-4.789, -1.597, 5.5], [-4.789, 1.596, 5.5], [-4.789, 4.788, 5.5], [-1.596, 1.596, 5.5], [-11.174, -1.597, 5.5], [-7.982, -4.789, 5.5], [-12.77, -0.0, 5.663], [-9.578, -3.193, 5.663], [-9.578, -0.0, 5.663], [-9.578, 3.192, 5.663], [-6.385, -3.193, 5.663], [-6.385, -0.0, 5.663], [-6.385, 3.192, 5.663], [-3.192, -0.0, 5.663], [-3.192, 3.192, 5.663], [-6.385, 6.385, 5.663], [-12.77, 0.0, 7.816], [-9.578, -3.193, 7.816], [-9.578, 0.0, 7.816], [-9.578, 3.193, 7.816], [-6.385, -3.193, 7.816], [-6.385, 0.0, 7.816], [-6.385, 3.193, 7.816], [-3.193, 0.0, 7.816], [-3.193, 3.193, 7.816], [0.0, 0.0, 7.816], [-11.174, 1.596, 7.816], [-7.982, -1.596, 7.816], [-7.982, 1.596, 7.816], [-7.982, 4.789, 7.816], [-4.789, -1.596, 7.816], [-4.789, 1.596, 7.816], [-4.789, 4.789, 7.816], [-1.596, 1.596, 7.816], [-11.174, -1.596, 7.816], [-7.982, -4.789, 7.816], [-11.173, 1.595, 10.124], [-7.982, -1.598, 10.114], [-7.981, 1.596, 10.135], [-7.983, 4.788, 10.125], [-4.788, -1.596, 10.126], [-4.789, 1.596, 10.142], [-4.789, 4.787, 10.12], [-1.598, 1.594, 10.138], [-11.174, -1.6, 10.127], [-7.982, -4.792, 10.126], [-12.768, -0.004, 10.064], [-9.584, -3.198, 10.061], [-9.575, 0.0, 10.062], [-9.576, 3.193, 10.065], [-6.385, -3.193, 10.06], [-6.382, 0.004, 10.062], [-6.382, 3.187, 10.065], [-3.195, 0.006, 10.064], [-3.192, 3.184, 10.064], [-0.007, 0.001, 10.063], [-12.765, -0.0, 12.319], [-9.572, -3.193, 12.31], [-9.575, -0.0, 12.308], [-9.582, 3.191, 12.311], [-6.387, -3.198, 12.322], [-6.395, -0.011, 12.317], [-6.392, 3.199, 12.309], [-3.195, -0.008, 12.3], [-3.196, 3.204, 12.299], [-6.378, 6.381, 12.314], [-11.17, 1.595, 12.321], [-7.986, -1.6, 12.304], [-7.974, 1.597, 12.341], [-7.984, 4.793, 12.326], [-4.795, -1.598, 12.322], [-4.788, 1.594, 12.38], [-4.79, 4.791, 12.31], [-1.598, 1.597, 12.376], [-11.167, -1.601, 12.327], [-7.984, -4.793, 12.314], [-3.192, -0.125, 14.32], [-4.864, 1.517, 15.59], [-6.492, -0.127, 14.37], [-6.39, -3.199, 14.369], [-6.453, 3.274, 14.341], [-9.573, 0.001, 14.343], [-9.503, -3.137, 14.358], [-11.31, -4.744, 15.571], [-9.611, 3.183, 14.358], [-12.713, 0.008, 14.357], [-12.829, -3.053, 14.325], [-15.864, -0.035, 14.383], [-1.276, -1.145, 16.664], [-3.201, 1.205, 17.537], [-4.191, -1.641, 16.568], [-6.488, -3.303, 17.013], [-5.062, 3.807, 16.937], [-6.341, 0.091, 17.261], [-8.589, -1.372, 16.564], [-9.296, -4.303, 17.137], [-8.059, 2.144, 16.512], [-10.827, 1.151, 16.602], [-11.513, -1.976, 16.692], [-13.827, 0.125, 16.833], [-2.796, -1.082, 19.396], [-4.925, 1.046, 19.396], [-6.255, -1.614, 19.396], [-7.585, -4.275, 19.396], [-7.053, 3.175, 19.396], [-8.383, 0.514, 19.396], [-9.714, -2.146, 19.396], [-11.044, -4.807, 19.396], [-10.512, 2.643, 19.396], [-11.842, -0.018, 19.396], [-13.172, -2.678, 19.396], [-15.301, -0.55, 19.396], [-1.067, -0.816, 21.852], [-3.195, 1.312, 21.852], [-4.526, -1.348, 21.852], [-5.856, -4.009, 21.852], [-5.324, 3.441, 21.852], [-6.654, 0.78, 21.852], [-7.984, -1.88, 21.852], [-9.314, -4.541, 21.852], [-8.782, 2.909, 21.852], [-10.113, 0.248, 21.852], [-11.443, -2.412, 21.852], [-13.571, -0.284, 21.852]]}, "work_of_adhesion_is_capped": "The calculated work to part is larger than the metal's own work of cohesion, so the work of adhesion is the latter. The work to part is the interface's, and a margin of under about 0.1 J/m² doesn't settle which would break first.", "notes_on_the_results": {"warnings": ["The first layer's atoms have moved sideways against one another by 1.0 Å in rms, so that layer has turned or rearranged under the rest of the film, and the results are for that structure. In PET-MAD this placing takes 1.17 J/m² to part, against a median of 1.15 for all 16."]}, "run_times": ["search of a film's placings with PET-MAD (128 atoms): 74 s on 16 vCPUs (Intel Xeon).", "r²SCAN+rVV10 relaxation of a slab, 5 runs (48 to 128 atoms): 17 to 300 s each on 16 vCPUs (AMD EPYC, Intel Xeon)."]}